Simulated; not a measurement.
{"formula": "Rb2SrBe2H8", "space_group": "R-3m", "property": "spin–orbit splittings at the band edges", "method": {"name": "r²SCAN with spin–orbit coupling", "program": "dft", "known_error": "In our tests on 11 semiconductors with no atom heavier than tellurium, r²SCAN's split-off energies were typically 5% under the measured ones (in Carrier and Wei, arXiv:cond-mat/0403409), while its gaps are usually too narrow, and its spin splittings have had only one test against measurement (Sakano et al., arXiv:1205.3005)."}, "notes": ["The bands, and so the gap, were made self-consistent with spin–orbit coupling, with no atom moved.", "The crystal has an inversion, which with time reversal keeps every level twofold, so no band's spins are split.", "Coordinates of k are in the reciprocal axes of the conventional cell.", "The remaining notes are on the crystal's structure and ground state.", "The gap in r²SCAN+rVV10 is typically 20 to 30% too narrow, by our tests."], "structure": {"cell": {"a": 5.243, "c": 21.766}, "sites": [["Rb", "6c", 0, 0, 0.2038], ["Sr", "3a", 0, 0, 0], ["Be", "6c", 0, 0, 0.3979], ["H", "6c", 0, 0, 0.3315], ["H", "18h", 0.1509, 0.8491, 0.5795]], "relaxed_in": "r²SCAN+rVV10", "starting_structure": "a calculated one, made by putting other elements into a structure from the Materials Project or the Crystallography Open Database and relaxing it with the learned potential PET-OMat"}, "values": {"r²SCAN_gap_without_the_coupling_eV": 4.76, "r²SCAN_gap_with_the_coupling_eV": 4.76, "valence_top_at": "Γ", "conduction_bottom_at": "zone-boundary point k = (0, 0, 1.5)", "valence_spin_splitting_meV": 0, "valence_spin_splitting_coefficient_α_eV_Å": 0, "conduction_spin_splitting_meV": 0, "conduction_spin_splitting_coefficient_α_eV_Å": 0}, "ground_state": {"method": "r²SCAN+rVV10", "program": "dft", "energy_above_hull_meV_per_atom": 31, "magnetic_order": "none"}, "notes_on_the_results": {"notes": ["Without the coupling, neither edge is a threefold level that lies clear of the other bands, so no split-off energy is given."]}, "run_times": {"this_property": ["r²SCAN single point, 2 runs (13 atoms): 11 s (108 k-points) and 15 s (245 k-points) on 4 vCPUs (Intel Xeon).", "r²SCAN single point with band energies, 3 runs (13 atoms, 108 k-points): from 7 s (bands at 14 k-points) to 10 s (bands at 50 k-points) on 4 vCPUs (Intel Xeon), summing to 25 s.", "r²SCAN+SOC single point with band energies (13 atoms, 108 k-points, with a search for the band edges over many further k-points): 7 s on 16 vCPUs (AMD EPYC).", "Together these used 5.3 vCPU-minutes."]}}